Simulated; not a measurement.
{"formula": "Ti2MnSi2", "space_group": "P4/mbm", "property": "magnetic ground state among collinear orders", "method": {"name": "r²SCAN", "program": "dft", "known_error": "On metals of V to Ni other than oxides and halides in our tests, it told rightly whether a magnet has a net moment or is an antiferromagnet in 82 of 96, made strong magnets' net moments 14% too large on average, and gave moments to 13 of 22 that have no magnetic order. Its competing phases and elements may have used any of our builds. Put on one zero, their energies agreed within 0.13 meV per atom in nine of ten, but about one magnetic run in fifty ended in another state."}, "notes": ["The moments are spins alone, and a site's is that within a sphere whose radius is about 0.4 of its atom's shortest bond.", "The polarisation is averaged over about 0.1 eV.", "Moments that are too large can reverse the polarisation's sign, as they do in iron.", "In our tests r²SCAN made most magnetic metals' net moments too large, a few by over half. A weak moment can be several times too large, and even a large one may not be real."], "caution": "Some of these results are doubtful; see the notes after them.", "structure": {"cell": {"a": 6.354, "c": 3.592}, "sites": [["Ti", "4g", 0.1711, 0.6711, 0], ["Mn", "2b", 0, 0, 0.5], ["Si", "4h", 0.3695, 0.8695, 0.5]], "relaxed_in": "r²SCAN", "starting_structure": "a calculated one from the Alexandria database"}, "values": {"magnetic_order": "ferromagnetic", "kind_of_order_is_decided_in_this_method": true, "net_moment_μB_per_formula_unit": 2.14, "magnetisation_T": 0.34, "site_moments_μB": {"Ti": -0.36, "Mn": 3.14}, "spin_polarisation_at_fermi_level_percent": 13, "list_of_orders": [{"order": "parallel spins", "energy_meV_per_magnetic_atom": 0}, {"order": "spins opposed in none of the Mn–Mn pairs at 3.60 Å, half at 4.49 Å and half at 6.35 Å", "energy_meV_per_magnetic_atom": 71}, {"order": "spins opposed in none of the Mn–Mn pairs at 3.60 Å, half at 4.49 Å and all at 6.35 Å", "energy_meV_per_magnetic_atom": 84}, {"order": "spins opposed in half of the Mn–Mn pairs at 3.60 Å, none at 4.49 Å and none at 6.35 Å", "energy_meV_per_magnetic_atom": 103}, {"order": "spins opposed in all of the Mn–Mn pairs at 3.60 Å, all at 4.49 Å and none at 6.35 Å", "energy_meV_per_magnetic_atom": 173}]}, "ground_state": {"method": "r²SCAN", "program": "dft", "energy_above_hull_meV_per_atom": 27}, "notes_on_the_results": {"notes": ["By their coarse meshes of k-points, the list's energies can be several meV off.", "The opposed moments on Ti are too small to count in the order's name, and over 0.5 μB they would make it ferrimagnetic.", "This is the lowest state found from ten collinear starts. The list's distances and energies, per Mn, are from rougher runs with fewer k-points, on the structure relaxed from parallel spins. With the two compared states relaxed and with the full k-points, the best other state of short period (spins opposed in none of the pairs at 3.60 Å, half at 4.49 Å and all at 6.35 Å) lies 83 meV per Mn higher. An order that turns over less often, as with two layers up and two down, or unevenly, as with one spin in four, lies closer to parallel spins, at +71 meV per Mn in the rougher runs, but isn't counted as the best other state. The list leaves out further states, from +108 up."]}}